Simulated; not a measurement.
{"formula": "PbZrO3", "space_group": "R-3c", "property": "refractive index and optical absorption", "method": {"name": "r²SCAN by independent particles, moved to HSE06's gap, without excitons, local fields, phonons or spin–orbit coupling", "program": "dft", "known_error": "In our tests on 54 crystals with direct gaps over 1.2 eV, it missed the refractive index measured below the gap by 3% on average, while Abbe numbers were about a quarter too high, and absorption near the edge was often only half the measured."}, "notes": ["The onsets share the error of HSE06's gap. In our tests on 56 compounds of Tl, Pb or Bi, HSE06 without spin–orbit coupling missed the measured gap by 0.5 eV on average, and was usually too wide.", "Coordinates of k are in the reciprocal axes of the conventional cell.", "The remaining notes are on the crystal's structure and ground state.", "The gap in r²SCAN is typically 20 to 30% too narrow, by our tests.", "With spin–orbit coupling a gap in r²SCAN is usually too narrow, so it needn't be nearer the real one than the gap without."], "caution": "Some of these results are doubtful; see the notes after them.", "structure": {"cell": {"a": 5.864, "c": 14.259}, "sites": [["Pb", "6a", 0, 0, 0.25], ["Zr", "6b", 0, 0, 0], ["O", "18e", 0.4346, 0, 0.25]], "relaxed_in": "r²SCAN", "starting_structure": "a calculated one from the Open Quantum Materials Database"}, "values": {"refractive_index_at_long_wavelengths": 2.38, "electronic_permittivity": 5.65, "refractive_index_at_589_nm": 2.47, "refractive_index_at_589_nm_by_polarisation": {"across c": 2.48, "along c": 2.45}, "birefringence_at_long_wavelengths": 0.031, "birefringence_at_589_nm": 0.032, "abbe_number": 20, "onset_of_direct_absorption_at_1_per_μm_eV": 3.79, "onset_above_band_gap_eV": 0.01, "onset_of_direct_absorption_at_10_per_μm_eV": 4.24, "direct_absorption_at_589_nm_per_μm": 0, "efficiency_of_an_ideal_solar_cell_0.5_μm_thick_by_direct_absorption_percent": 0.3}, "measured": ["Measured on PbZrO3 (Pbam): electronic permittivity 4.8.", "Measured on PbZrO3 (Pbam): refractive index 2.16 (at 589 nm, least principal value).", "Measured on PbZrO3 (Pbam): refractive index 2.18 (at 589 nm, middle principal value).", "Measured on PbZrO3 (Pbam): refractive index 2.2 (at 589 nm, greatest principal value)."], "ground_state": {"method": "r²SCAN", "program": "dft", "energy_above_hull_meV_per_atom": 50, "magnetic_order": "none"}, "notes_on_the_results": {"notes": ["Every transition is moved up by 0.58 eV, which makes the least direct gap 3.78 eV, as in HSE06. That is also its band gap.", "The transition across r²SCAN's least direct gap, at the zone-boundary point k = (0, 0.5, 1), is allowed: its Kane energy 2|p|²/m is 3.01 eV, as a mean over polarisations (2.9 across c and 3.1 along c).", "Up to 11 eV, the mean ε₂, smoothed, has peaks of 10 at 6.0 eV, 11 at 7.6 eV and 4.1 at 10.4 eV.", "Spin–orbit coupling, which is left out, narrows the least direct gap by 0.36 eV, and may move the onsets by as much.", "The remaining notes are on the crystal's structure and ground state.", "Another structure of this formula, a measured one (COD 2003071) in space group Pbam, lies 16 meV per atom below the crystal."]}, "run_times": {"this_property": ["HSE06 single point with band energies (10 atoms, 50 k-points, bands at 1 k-point): 9 s on 16 vCPUs (AMD EPYC).", "r²SCAN single point with independent-particle optics, 2 runs (10 atoms, 5×5×5 k-mesh): 6 s (1 k-point for the optics, 27 empty bands) and 1.9 min (41 empty bands) on 4 vCPUs (AMD EPYC).", "Together these used 11 vCPU-minutes."]}}